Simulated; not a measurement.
{"formula": "HgIn2UI6", "space_group": "P1", "property": "effective masses", "method": {"name": "r²SCAN+U without spin–orbit coupling or phonons, as the bare bands' conductivity masses, averaged over each edge's carriers at 300 K", "program": "The DFT code and BoltzTraP2 26.3.1", "known_error": "We have no test on magnets or on bands as narrow as its electrons', whose masses depend strongly on the functional and the U, and whose real carriers often hop as small polarons."}, "notes": ["A carrier's mass is the harmonic mean over directions.", "The distance to the next band is the least at one k-point, among the states within 0.1 eV of the edge.", "The moments are held in their order, which a real crystal may have lost at 300 K. Another order, even of nearly the same energy, can halve or double a heavy mass.", "Values are capped at 50 mₑ. A heavier mass is only rough, and the interpolation's noise can make it far too light.", "These masses can depend strongly on the U, and with the same U two codes differed by a quarter in one of our tests. Real carriers in such a crystal may hop as small polarons, which are left out.", "In reality an actinide's 5f bands are much changed by spin–orbit coupling and by correlation, which are left out, so the figures for any edge that is made of them are only a rough guide.", "The remaining notes are on the crystal's structure and ground state.", "The ground state's moments on uranium are the spins alone, without the orbital moments that spin–orbit coupling brings. The real moments on uranium, and their order, may be quite different, or they may vanish.", "An order of f orbitals can distort a crystal far more here than it really does.", "In our tests on UO₂, CeO₂ and CeF₃, the gap in r²SCAN+U was about 1 to 3 eV too narrow (against the measured gaps in Chen and Kaltsoyannis, J. Phys. Chem. C 126, 11426, 2022; Lukens et al., Chemical Science, 2023; and Itoh et al., Journal of Luminescence, 2009).", "r²SCAN+U can choose the wrong magnetic order, or give one to a crystal that really has none."], "caution": "Some of these results are doubtful; see the notes after them.", "values": {"electron_mass_mₑ": "over 50", "electron_masses_by_direction_mₑ": {"at 8° from a": 43, "at 12° from the normal to the ab plane": "over 50", "at 3° from the normal to the ac plane": "over 50"}, "electron_density_of_states_mass_mₑ": 13, "effective_density_of_conduction_states_at_300_K_per_cm3": 1.2e+21, "distance_to_the_next_conduction_band_of_its_spin_eV": 0.25, "hole_mass_mₑ": 1.6, "hole_masses_by_direction_mₑ": {"at 13° from b": 0.93, "at 11° from [1−11]": 1.6, "at 26° from the normal to the bc plane": 5.6}, "hole_density_of_states_mass_mₑ": 2.6, "effective_density_of_valence_states_at_300_K_per_cm3": 1e+20, "distance_to_the_next_valence_band_of_its_spin_eV": 0.02}, "structure": {"cell": {"a": 8.178, "b": 8.318, "c": 8.48, "alpha": 83.72, "beta": 62.64, "gamma": 63.08}, "sites": [["Hg", "1a", 0, 0, 0], ["In", "1a", 0.1695, 0.9992, 0.2882], ["In", "1a", 0.3566, 0.5805, 0.9539], ["U", "1a", 0.0786, 0.5061, 0.6156], ["I", "1a", 0.2899, 0.2637, 0.8253], ["I", "1a", 0.3339, 0.7084, 0.5506], ["I", "1a", 0.4168, 0.258, 0.2712], ["I", "1a", 0.727, 0.7407, 0.9559], ["I", "1a", 0.8461, 0.2836, 0.664], ["I", "1a", 0.8779, 0.7629, 0.4099]], "relaxed_in": "r²SCAN+U (U = 1 eV on uranium)", "starting_structure": "a calculated one from the Alexandria database"}, "ground_state": {"method": "r²SCAN+U", "program": "dft", "energy_above_hull_meV_per_atom": 79, "magnetic_order": "antiferromagnetic", "kind_of_order_is_decided_in_this_method": false}, "notes_on_the_results": {"notes": ["Electrons: 43.1 mₑ at 8° from a, 160 at 12° from the normal to the ab plane and 610 at 3° from the normal to the ac plane, with a harmonic mean of 97. Their density-of-states mass, with all bands and valleys, is 12.9 mₑ. At the edge's own wavevector, the next band of its spin lies 0.30 eV higher. Among the states within 0.1 eV of the edge, that vertical distance falls to about 0.25 eV.", "The gap of these bands, 0.85 eV, is well under HSE06's, 1.65, so their edges may be other states than the real ones, or have other shapes.", "The magnetic cell is twice as large as the crystal's primitive cell. That folds the bands, so the next band can be the same one, brought from another wavevector.", "The remaining notes are on the crystal's structure and ground state.", "The crystal's relaxation began in space group R3 with 10 atoms in the primitive cell, and didn't keep that symmetry.", "The magnetic order is undecided, since the lowest states are too close to rank with confidence.", "The ground state's band edges weren't searched for again with spin–orbit coupling, so its gap with that may be too wide."]}, "run_times": {"this_property": ["r²SCAN+U single point with band energies, 7 runs (20 atoms, 60 k-points, spin-polarised): from 2.2 min (bands at 2 k-points) to 34 min (bands at 273 k-points) on 16 vCPUs, summing to 2.2 h.", "BoltzTraP2, band interpolation and Boltzmann transport (20 atoms, 12 bands, 587 irreducible k-points): 33 s on 4 vCPUs (AMD EPYC).", "Together these used 35 vCPU-hours."]}}